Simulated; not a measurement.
{"formula": "Ti2CN", "space_group": "P4/mmm", "property": "core-level binding energy in X-ray photoemission", "of": {"line": "N 1s"}, "method": {"name": "HSE06 without the valence electrons' spin–orbit coupling, with a core electron lifted to the Fermi level on one atom in a supercell of 64 atoms, and the valence electrons relaxed (ΔSCF)", "program": "dft", "known_error": "In our tests without moments, this calculation in HSE06 missed 25 measured lines of B to Ti by 0.45 eV on average, mostly on the low side."}, "notes": ["The energies are the calculation's own, with no measured line to set their scale. In the supercell, the DFT code's search for a lower state of the electrons was off. Satellites, vibrations and surfaces are left out."], "caution": "The crystal's structure or ground state is in some doubt; see the notes after the results.", "values": {"binding_energy_from_the_fermi_level_eV": 396.75, "counted_from": "the Fermi level"}, "structure": {"cell": {"a": 3.025, "c": 4.275}, "sites": [["Ti", "1a", 0, 0, 0], ["Ti", "1d", 0.5, 0.5, 0.5], ["C", "1b", 0, 0, 0.5], ["N", "1c", 0.5, 0.5, 0]], "relaxed_in": "r²SCAN", "starting_structure": "an ordered model of a disordered alloy, made by putting other elements into a structure from the Materials Project or the Crystallography Open Database and relaxing it with the learned potential PET-OMat"}, "ground_state": {"method": "r²SCAN", "program": "dft", "energy_above_hull_meV_per_atom": 6, "magnetic_order": "none"}, "notes_on_the_results": {"notes": ["The same calculation in plain r²SCAN gives 396.99 eV. Part of that difference is the core's own, and alike in all of the element's crystals.", "The remaining notes are on the crystal's structure and ground state.", "The crystal lies 6 meV per atom above another structure of this formula, one from our own calculations in space group I4_1/amd."]}, "run_times": {"this_property": ["HSE06 single point (4 atoms, 576 k-points): 23 s on 16 vCPUs (AMD EPYC).", "HSE06 ΔSCF core-level binding energy from a ground state and a spin-polarised core-hole run (64 atoms, 36 k-points): 19 min on 32 vCPUs (AMD EPYC).", "r²SCAN single point (4 atoms, 576 k-points): 12 s on 4 vCPUs (Intel Xeon).", "r²SCAN ΔSCF core-level binding energy from a ground state and a spin-polarised core-hole run (64 atoms, 36 k-points): 64 s on 16 vCPUs (AMD EPYC).", "Together these used 10 vCPU-hours."]}}